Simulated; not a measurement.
{"formula": "Bi2MgO5", "space_group": "Pbca", "property": "refractive index and optical absorption", "method": {"name": "r²SCAN by independent particles, moved to HSE06's gap, without excitons, local fields, phonons or spin–orbit coupling", "program": "dft", "known_error": "In our tests on 54 crystals with direct gaps over 1.2 eV, it missed the refractive index measured below the gap by 3% on average, while Abbe numbers were about a quarter too high, and absorption near the edge was often only half the measured."}, "notes": ["If p, d or f levels of Bi form a band edge, spin–orbit coupling mixes them, which can brighten a weak or forbidden transition, though not one that parity forbids, and can shrink the spread between polarisations.", "The onsets share the error of HSE06's gap. In our tests on 150 semiconductors to which it gave 1 to 4 eV, HSE06 missed the measured gap by 0.3 eV on average, and was up to about 1 eV too narrow in ionic ones."], "caution": "Some of these results are doubtful; see the notes after them.", "values": {"refractive_index_at_long_wavelengths": 2.26, "electronic_permittivity": 5.12, "refractive_index_at_589_nm": 2.48, "refractive_index_at_589_nm_by_polarisation": {"along a": 2.45, "along b": 2.55, "along c": 2.43}, "birefringence_at_long_wavelengths": 0.044, "birefringence_at_589_nm": 0.114, "abbe_number": null, "onset_of_direct_absorption_at_1_per_μm_eV": 2.27, "onset_above_band_gap_eV": 0.61, "onset_of_direct_absorption_at_10_per_μm_eV": 2.84, "direct_absorption_at_589_nm_per_μm": 0.32, "efficiency_of_an_ideal_solar_cell_0.5_μm_thick_by_direct_absorption_percent": 13.9}, "structure": {"cell": {"a": 5.506, "b": 16.031, "c": 10.122}, "sites": [["Bi", "8c", 0.1134, 0.2478, 0.137], ["Bi", "8c", 0.1042, 0.0648, 0.8834], ["Mg", "8c", -0.053, 0.5987, 0.1438], ["O", "8c", 0.0262, 0.6797, 0.6889], ["O", "8c", 0.1049, 0.5119, 0.7694], ["O", "8c", 0.1806, 0.6353, 0.0058], ["O", "8c", 0.1871, 0.5512, 0.4811], ["O", "8c", 0.3197, 0.1699, 0.2714]], "relaxed_in": "r²SCAN", "starting_structure": "a calculated one from the Materials Project"}, "ground_state": {"method": "r²SCAN", "program": "dft", "energy_above_hull_meV_per_atom": 34, "magnetic_order": "none"}, "notes_on_the_results": {"notes": ["Every transition is moved up by 0.68 eV, which makes the least direct gap 1.68 eV, as in HSE06. That is also its band gap, to within 0.02 eV.", "The transition across r²SCAN's least direct gap, at Γ, is forbidden or nearly so: its Kane energy 2|p|²/m is under 0.01 eV. The first transition at that point whose mean Kane energy is 1 eV or more lies 0.59 eV higher.", "Direct absorption that is under 1 per μm, but can still matter in a thick piece, begins at the least direct gap of 1.68 eV.", "Some polarisation reaches 1 per μm at 2.21 eV, and at 2.42 eV all of them do, a spread of 0.21 eV. By axis, it is first reached at 2.42 eV along a, 2.26 eV along b and 2.21 eV along c.", "Up to 9 eV, the mean ε₂, smoothed by 0.1 eV, has peaks of 3.0 at 3.1 eV and 5.5 at 7.8 eV.", "Light of 589 nm lies above the direct gap, so the index there is the real part of a complex one, which we haven't tested and which can change fast with the wavelength. The mean index rises by 0.2092 from 656 to 486 nm, for an Abbe number of 7.1, which doesn't count, since the crystal absorbs at or near those wavelengths.", "Sunlight (AM1.5G) offers 23.6 mA/cm² above the band gap of 1.66 eV, of which a film 500 nm thick on a mirror, with no reflection at its front, absorbs 11.3. With only the radiative loss of a perfect absorber with that gap, a film's efficiency would be 13.9%.", "The remaining notes are on the crystal's structure and ground state.", "The crystal's relaxation moved far from the starting structure.", "At its size, the gap in r²SCAN is typically 20 to 40% too narrow, by our tests, and can be under half the real one."]}, "run_times": {"this_property": ["HSE06 single point with band energies (64 atoms, 8 k-points, bands at 5 k-points): 71 s on 32 vCPUs (AMD EPYC).", "r²SCAN single point with independent-particle optics (64 atoms, 40 k-points, 20-point k-mesh for the optics, 470 bands, k·p interpolation between the k-points): 2.4 min on 16 vCPUs (AMD EPYC).", "r²SCAN single point with independent-particle optics (64 atoms, 40 k-points, 1 k-point for the optics, 81 empty bands): 62 s on 16 vCPUs (AMD EPYC).", "Together these used 93 vCPU-minutes."]}}